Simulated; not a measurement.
{"property": "migration barrier of a dopant or an impurity", "host": "W", "host_structure": "bcc", "guest": "Ta", "defect": "Ta on a site of W, paired with a vacancy of W", "definition": "The highest point of the lowest path that was found on which the guest can travel without end in at least one direction, counted from the defect's lowest form (a form is a relaxed local minimum). As for diffusion in equilibrium, the path needn't pass through that form, though a guest that starts there has to get out of it first. Only paths on which the vacancy stays within 4.5 Å of the guest's site count, so the path has any way that the vacancy needs round the guest as well as their exchange. It leaves out the energy to form the vacancy.", "method": "Plane-wave PAW DFT in our DFT code, on the host's r²SCAN lattice, with the supercell fixed and all atoms free. Forms were relaxed from many starts and joined by climbing-image elastic bands, in r²SCAN at 420 eV, in 128 sites with 2×2×2 k-points. In all it took 11 relaxations and 11 bands in r²SCAN. r²SCAN's barrier is from single points on the deciding structures, at 520 eV with 4×4×4 k-points. It has no spin polarisation. There is no zero-point, thermal, spin–orbit or added dispersion term.", "known_errors": "r²SCAN missed 10 measured activation energies of solutes in Cu and Al by 0.23 eV on average (at worst 0.56 too low). No other host was checked. The search can miss a lower form or path. A second one, with other random starts and twice the effort, moved 3 of 97 barriers by over 0.1 eV. VASP, on the same structures, came within 0.02 eV of 18 r²SCAN barriers of closed-shell defects in hosts with a gap, on average, and 0.11 at worst.", "migration_barrier_eV": {"r2SCAN": 1.9}, "r2SCAN_barrier_is_for_travel": "in all three dimensions", "highest_hop_in_which_the_guest_moves": {"top_over_the_lowest_form_eV": {"r2SCAN": 1.61}, "top_over_its_own_lower_end_in_r2SCAN_as_relaxed_eV": 1.39}, "diffusion_by_thermal_vacancies": {"about": "The activation energy is the formation energy, less the binding (positive if they attract), plus the migration barrier, all in r²SCAN.", "r2SCAN_vacancy_formation_eV": 3.67, "r2SCAN_binding_of_the_lowest_pair_eV": -0.01, "r2SCAN_activation_energy_eV": 5.58}, "directions": {"about": "These are r²SCAN's as relaxed, and those by extent count from form A. Directions and planes are in the conventional cell, and stand for their equivalents, which together may span more dimensions than one path does. All but the lowest had a lighter search, and so are upper bounds.", "r2SCAN_barriers_by_extent_of_travel_eV": {"in all three dimensions": 1.65}}, "path": {"about": "Structures and energies here are r²SCAN's as relaxed, before the final single points, and energies count from form A. A letter stands for all of a form's copies by symmetry, and a hop may be taken either way. Up to five of the lowest forms are listed, with those on the path. Other atoms than those named may lie well off their sites.", "forms": {"A": {"r2SCAN_energy_eV": 0.0, "is": "Ta on a site of W, with a site of W empty 4.5 Å from its own. Nearest to the guest are 8 W at 2.76 to 2.77 Å and 6 W at 3.16 to 3.18 Å."}, "B": {"r2SCAN_energy_eV": 0.01, "is": "Ta on a site of W, with a site of W empty 2.7 Å from its own. Nearest to the guest are 7 W at 2.74 to 2.84 Å and 6 W at 3.11 to 3.22 Å."}, "C": {"r2SCAN_energy_eV": 0.19, "is": "Ta on a site of W, with a site of W empty 3.2 Å from its own. Nearest to the guest are 8 W at 2.75 to 2.77 Å and 5 W at 3.16 to 3.20 Å."}}, "hops": [{"hop": 1, "between": ["B", "A"], "largest_moves": "W by 2.7 Å", "r2SCAN_energies_along_it_eV": [0.01, 0.65, 1.37, 1.59, 1.65, 1.45, 0.54, 0.0], "is_the_highest": true}, {"hop": 2, "between": ["B", "B"], "largest_moves": "Ta by 2.6 Å", "r2SCAN_energies_along_it_eV": [0.01, 0.5, 1.23, 1.4, 1.27, 0.53, 0.01]}], "a_sequence_of_hops_that_repeats": [1, 2, 1], "at_the_highest_saddle": "Nearest to the guest are 7 W at 2.72 to 2.81 Å and 7 W at 3.13 to 3.22 Å."}, "r2SCAN_as_relaxed_by_sites_in_the_supercell_eV": {"128": 1.65}, "structures": {"about": "The cells are the host's r²SCAN ones. The atoms are those within 4.5 Å of the guest, in Å from it, as r²SCAN relaxed them. The saddle needn't lie beside the lowest form.", "space_group": "Im-3m (229)", "conventional_cell_ang": [[3.169, 0.0, 0.0], [0.0, 3.169, 0.0], [0.0, 0.0, 3.169]], "supercell_ang": [[0.0, 12.676, 0.0], [12.676, 0.0, 0.0], [0.0, 0.0, -12.676]], "lowest_form": ["Ta 0.00 0.00 0.00", "W 1.60 1.60 -1.58", "W 1.60 1.60 1.58", "W -1.60 1.59 1.59", "W -1.61 1.59 -1.59", "W 1.59 -1.61 1.59", "W 1.59 -1.61 -1.59", "W -1.60 -1.60 -1.59", "W -1.60 -1.60 1.59", "W 0.00 0.00 -3.16", "W 0.00 0.00 3.16", "W 0.02 3.16 0.00", "W 3.17 0.02 0.00", "W -3.18 -0.01 0.00", "W -0.01 -3.18 0.00", "W 0.00 3.16 -3.16", "W 3.16 0.00 -3.17", "W 0.00 3.16 3.17", "W 3.16 0.00 3.17", "W -3.18 3.16 0.00", "W 3.16 -3.18 0.00", "W -3.18 -0.01 -3.17", "W -3.18 -0.01 3.17", "W -0.01 -3.18 -3.17", "W -0.01 -3.18 3.17", "W -3.18 -3.18 0.00"], "highest_saddle": ["Ta 0.00 0.00 0.00", "W -1.63 1.54 -1.54", "W 1.58 -1.62 -1.57", "W 1.58 1.57 1.62", "W -1.62 -1.64 -1.55", "W -1.62 1.55 1.64", "W 1.57 -1.62 1.62", "W -1.61 -1.63 1.63", "W 3.13 -0.02 0.02", "W -0.05 -0.10 -3.16", "W -0.05 3.16 0.10", "W -3.19 -0.04 0.04", "W -0.02 -3.20 0.04", "W -0.02 -0.04 3.20", "W 0.93 2.18 -2.18", "W 3.13 -0.02 -3.13", "W 3.13 3.13 0.02", "W -3.19 -0.05 -3.13", "W -3.19 3.13 0.05", "W 3.15 -3.21 0.04", "W 3.15 -0.04 3.21"]}, "warnings_in_any_run_including_those_set_aside": {"cutoff_below_recommended": "The cutoff of 420 eV is below the recommended 500 eV."}, "run_times": ["a stretch of the search, which is many r²SCAN relaxations and elastic bands, in our DFT code, 2 runs (127 atoms): 2,240 to 6,883 s each on 32 vCPUs (AMD EPYC).", "r²SCAN single point, at the higher cutoff and on the finer mesh, in our DFT code, 5 runs (127 atoms): 330 to 388 s each on 16 vCPUs (AMD EPYC).", "r²SCAN single point, at the higher cutoff and on the finer mesh, in our DFT code, 5 runs (127 atoms): 502 to 623 s each on 32 vCPUs (AMD EPYC).", "r²SCAN relaxation and single point of a cell without the pair, in our DFT code, 3 runs (127 to 128 atoms): 449 to 475 s each on 16 vCPUs (AMD EPYC).", "r²SCAN relaxation and single point of a cell without the pair, in our DFT code, 3 runs (127 to 128 atoms): 575 to 635 s each on 32 vCPUs (AMD EPYC)."]}